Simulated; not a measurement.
{"formula": "Ta2VSe2S4", "space_group": "R3m", "property": "band gap", "method": {"name": "HSE06, without phonons or spin–orbit coupling", "program": "dft", "known_error": "In our tests HSE06 left no gap in two magnets that are measured to have one of about 1 eV or more."}, "notes": ["The calculation keeps the crystal's symmetry, so it could miss a gap that needs orbitals or charges to order, or atoms to pair.", "Spin–orbit coupling, which is left out, can open a gap in a partly filled 4d or 5d shell.", "The remaining notes are on the crystal's structure and ground state.", "Without a U, r²SCAN+rVV10 can turn an insulating sulfide or selenide with moments into a metal, as r²SCAN did GaV₄S₈ in our tests, though most such metals had no gap in HSE06 either.", "r²SCAN+rVV10 can give a metal moments that are too large, or that the real one lacks, and can choose the wrong order."], "caution": "The crystal's structure or ground state is in some doubt; see the notes after the results.", "structure": {"cell": {"a": 3.328, "c": 56.117}, "sites": [["Ta", "3a", 0, 0, 0], ["Ta", "3a", 0, 0, 0.4433], ["V", "3a", 0, 0, 0.2211], ["Se", "3a", 0, 0, 0.8596], ["Se", "3a", 0, 0, 0.9159], ["S", "3a", 0, 0, 0.0822], ["S", "3a", 0, 0, 0.1377], ["S", "3a", 0, 0, 0.3056], ["S", "3a", 0, 0, 0.361]], "relaxed_in": "r²SCAN+rVV10", "starting_structure": "a calculated one from the Alexandria database"}, "values": {"band_gap_eV": 0.0}, "ground_state": {"method": "r²SCAN+rVV10", "program": "dft", "energy_above_hull_meV_per_atom": 30, "band_gap_eV": 0.0, "band_gap_with_spin_orbit_eV": 0.0, "magnetic_order": "ferromagnetic", "kind_of_order_is_decided_in_this_method": false}, "notes_on_the_results": {"notes": ["It isn't counted as a half-metal in HSE06: the minority spin has a gap of 0.49 eV, but the Fermi level lies at or beyond its upper edge.", "The remaining notes are on the crystal's structure and ground state.", "The crystal's relaxation began in space group P3m1 with 9 atoms in the primitive cell, and didn't keep that symmetry.", "The magnetic order is undecided, since the lowest states are too close to rank with confidence."]}, "run_times": {"this_property": ["HSE06 single point with band energies, 2 runs (9 atoms, 100 k-points, bands at 10 k-points, spin-polarised): 8.1 to 18 min each on 16 vCPUs (AMD EPYC).", "PBEsol+U single point, 4 runs (9 atoms, 21 k-points, spin-polarised): 10 to 13 s each on 4 vCPUs (AMD EPYC), summing to 47 s.", "PBEsol+U search for the lowest filling of the orbitals (9 atoms, 21 k-points, spin-polarised, light settings): 66 s on 4 vCPUs (AMD EPYC).", "Together these used 7.0 vCPU-hours."]}}